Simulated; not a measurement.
{"formula": "In2HfSe3", "space_group": "P2_1/m", "property": "lattice thermal conductivity", "of": {"temperature_K": 300}, "method": {"name": "the phonons' Boltzmann equation with three-phonon, four-phonon and isotope scattering but none by electrons, and wave-like tunnelling between branches, on forces from r²SCAN+rVV10", "program": "The DFT code, phono3py 4.13 and FourPhonon 1.3, with our own scripts for the force constants", "known_error": "In our tests near 300 K, some in PBEsol, crystals that were too anharmonic for this method or had imaginary modes came out at 0.3 to 4 times the measured value."}, "notes": ["The crystal is taken as perfectly ordered, and any mixing of its elements on one kind of site, as in a solid solution, would usually lower the conductivity, and greatly if their masses differ widely.", "Wavevectors q are in the reciprocal axes of the conventional cell.", "The values leave out spin–orbit coupling."], "caution": "Some of these results are doubtful; see the notes after them.", "values": {"conductivity_W_per_m_K": null}, "structure": {"cell": {"a": 9.223, "b": 3.823, "c": 9.285, "beta": 100.01}, "sites": [["In", "2e", 0.0029, 0.25, 0.1811], ["In", "2e", 0.7529, 0.25, 0.5551], ["Hf", "2e", 0.4044, 0.25, 0.8272], ["Se", "2e", 0.1468, 0.25, 0.6587], ["Se", "2e", 0.4979, 0.25, 0.3292], ["Se", "2e", 0.679, 0.25, -0.0015]], "relaxed_in": "r²SCAN+rVV10", "starting_structure": "a guess, made by putting other elements into another crystal's structure, and relaxing or resizing it with learned potentials"}, "ground_state": {"method": "r²SCAN+rVV10", "program": "dft", "energy_above_hull_meV_per_atom": 47, "magnetic_order": "none"}, "notes_on_the_results": {"notes": ["The conductivity isn't settled, since at 300 K the calculated widths of its phonons are on average 12.4% of their frequencies, and we trust this perturbation theory only up to 8%. Without four-phonon scattering, whose calculated rates are unsure once they are so high, the mean width would be 7.0%. The fitted force constants give no imaginary phonon.", "Much of the heat would pass by tunnelling between modes, which this method overestimates in a crystal of weakly bound layers, chains or molecules. The solution itself came to 0.36 W/(m K), as a mean over directions. That and the figures below may be far off, and count as no values. In our tests, crystals that were too anharmonic mostly came out at 0.4 to 0.9 times their measured conductivities, but CuI at 4 times. The force constants were fitted to the forces in 118 randomly displaced supercells, without the long-range forces of Born charges, for which the crystal's gap in r²SCAN+rVV10 is too narrow.", "By direction, the solution came to 0.19 W/(m K) along a, 0.63 along b and 0.25 along c. The lowest isn't settled, since much of it is tunnelling between modes, which this method overestimates across weakly bound layers or chains. The middle principal value, 0.26, may be too high, since 52% of it is tunnelling between modes, which this method overestimates across weakly bound chains or molecules.", "The heat capacity is 1.50 MJ/(m³ K). In displacements as large as classical thermal motion's, the cubic forces are 22% of the harmonic ones. The strongest bonds set that figure, which says little of a loosely held atom. Over all the modes, most of which carry little heat, the phonons' widths are on average 12.4% of their frequencies, and would be 7.0% without four-phonon scattering. Four-phonon collisions make 31% of the scattering of those that carry the heat.", "Half of the heat is carried by phonons below 32 cm⁻¹, and nine tenths below 166, in a spectrum that reaches 207. Half is carried by free paths of over 1.7 nm, in modes that hold 2.0% of the heat capacity. Half is carried by phonons that are faster than 1.2 km/s, and half by those that live longer than 1.3 ps. These medians follow whichever modes still carry the heat, so more scattering can raise them.", "By frequency, in steps of 20 cm⁻¹ from zero, the shares of the heat are 38, 15, 8, 7, 4, 4, 6, 6 and 6%, with 5% above 180. By branch, counted from the lowest at each wavevector, the first 6 carry 15, 19, 16, 1, 2 and 2%, and the other 30 together 46%.", "These are the 8 modes with the largest shares of the heat on this mesh of 735 wavevectors, each with its number of equivalent wavevectors, its frequency, speed and lifetime, and their joint share: branch 3 at q = (0, 1/15, 0), ×2, 19 cm⁻¹, 3.0 km/s, 15 ps, 4.4%; branch 2 at q = (0, 1/15, 0), ×2, 11 cm⁻¹, 1.8 km/s, 21 ps, 2.3%; branch 3 at q = (0, 1/15, 1/7), ×4, 23 cm⁻¹, 2.6 km/s, 6.1 ps, 2.3%; branch 3 at q = (1/7, 1/15, 0), ×4, 20 cm⁻¹, 2.8 km/s, 5.2 ps, 2.2%; branch 2 at q = (0, 0, 1/7), ×2, 10 cm⁻¹, 1.8 km/s, 18 ps, 1.8%; branch 2 at q = (1/7, 1/15, −1/7), ×4, 13 cm⁻¹, 1.3 km/s, 20 ps, 1.7%; branch 3 at q = (1/7, 0, 0), ×2, 13 cm⁻¹, 2.5 km/s, 7.9 ps, 1.4%; branch 3 at q = (1/7, 0, −1/7), ×2, 14 cm⁻¹, 1.9 km/s, 14 ps, 1.4%. The modes nearest Γ also stand for the longer waves that the mesh misses, so their shares, and those of the lowest frequencies, depend on the mesh. The four-phonon rates are sampled at random, so the lifetime and share of a mode that is scattered mostly that way can be far off.", "It would be 36% higher without four-phonon scattering, 1% higher with one isotope of each element, and the same by relaxation times, which treat every collision as resisting the flow. Tunnelling between modes gives 41% of it, or 0.15 W/(m K), which is left out of the shares of the heat above. Our own correction for the longest sound waves, which phono3py's mesh samples poorly, gives 7% of the conductivity. In grains of 100 nm, whose walls scatter every phonon, it is 0.34 W/(m K), or 94% as much. That includes 0.15 W/(m K) of tunnelling, which was calculated again with the walls' scattering added to the modes' widths. Of the heat in those grains, tunnelling aside, half is carried below 43 cm⁻¹ and nine tenths below 167, and the lowest three branches carry 45%. Tunnelling isn't calculated again for the mean values without four-phonon scattering and with one isotope of each element, but is held at 0.15 W/(m K).", "By the fitted force constants, the lowest optical mode at Γ is 30 cm⁻¹, moving the atoms mostly along b, with 87% of its kinetic energy on In (48% on In1 and 39% on In2) and 13% on Se (12% on Se1); and the lowest mode of the waves that double the cell, at q = (1/2, 0, 0), is 7 cm⁻¹, moving the atoms mostly along b, with 41% of its kinetic energy on In (21% on In1 and 19% on In2), 34% on Se (13% on Se1 and 11% on Se2) and 25% on Hf. Under 40 cm⁻¹ the fit can be off by tens of cm⁻¹, and can hide a weak instability. A mode can be low because its atoms are heavy, so these shares needn't show which atom is held most loosely.", "At 300 K its phonons are strongly damped. Heat then also shifts their frequencies, which is left out, and can change the value by a third or more.", "As calculated, the crystal has no gap, or one of under 0.1 eV. Heat that electrons carry, which is most of a good metal's, is left out, and so is their scattering of phonons. An element's sites are numbered in the order in which the structure lists them.", "In its harmonic spectrum, by frozen waves, a mode at Γ or on the zone's boundary is too soft, beside the calculation's noise, to be sure of its frequency or that it's real.", "The remaining notes are on the crystal's structure and ground state.", "The crystal's relaxation moved far from the starting structure.", "In r²SCAN+rVV10, a gap as narrow as this crystal's is often half the real one, or less."]}, "run_times": {"this_property": ["Drawing of randomly displaced supercells: 2 s on 4 vCPUs (AMD EPYC).", "r²SCAN+rVV10 single point, 122 runs: from 22 s (36 atoms, 3×3×3 k-mesh) to 2.6 min (60 atoms, 28 k-points) on 16 vCPUs, summing to 1.9 h.", "phono3py and FourPhonon, phonon Boltzmann transport with three-phonon scattering and randomly sampled four-phonon processes, after a fit of force constants to given forces (12 atoms, 735 three-phonon q-points): 4.3 min on 16 vCPUs (Intel Xeon).", "Together these used 31 vCPU-hours."]}}